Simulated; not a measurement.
{"formula": "NdIr3", "space_group": "R-3m", "property": "phonon-limited electrical resistivity", "method": {"name": "An attempt at harmonic phonons and their coupling to the electrons by linear response in r²SCAN, without spin–orbit coupling", "program": "our DFT code", "known_error": "In our tests, several metals that have been made had an imaginary phonon in PBEsol, and of the 48 that didn't, three had one in r²SCAN."}, "notes": ["The remaining notes are on the crystal's structure and ground state.", "Nd is calculated as trivalent, with its 4f electrons held in the core, so their moment and levels are left out. Its PAW file is pslibrary's, regenerated with an added f projector that was set by agreement with VASP.", "The ground state's values with spin–orbit coupling are our DFT code's without it, plus the changes that VASP finds in r²SCAN, since our DFT code can't add it with our PAW files that hold 4f electrons in the core."], "caution": "The crystal's structure or ground state is in some doubt; see the notes after the results.", "values": {"resistivity_300K_microohm_cm": null}, "structure": {"cell": {"a": 5.349, "c": 26.4}, "sites": [["Nd", "3a", 0, 0, 0], ["Nd", "6c", 0, 0, 0.1395], ["Ir", "3b", 0, 0, 0.5], ["Ir", "6c", 0, 0, 0.3318], ["Ir", "18h", 0.1646, 0.8354, 0.4139]], "relaxed_in": "r²SCAN", "starting_structure": "a calculated one from the Materials Project"}, "ground_state": {"method": "r²SCAN", "program": "our DFT code", "energy_above_hull_meV_per_atom": 0, "magnetic_order_without_4f_moments": "none"}, "notes_on_the_results": {"notes": ["No value is given. In r²SCAN it has an imaginary harmonic phonon, of 2.2i meV at q = (0.2, 0.2, 0) in the reciprocal axes of the cell that is given. The crystal may distort, or be held by its atoms' own motion, or the functional may be wrong. A mode this small can also come from too few k-points. In that phonon, Ir has 87% of the atoms' mean square displacement and Nd 13%. That displacement is 69% in the plane of a and b and 31% along c. Of the mean square motion between Ir and its nearest neighbours (Ir), 4% is along the bonds and the rest across them. There were 2 runs, in which the phonons' mesh, the k-points and the Fermi surface's mesh stood for supercells of the following widths. At 15, 30 and 91 Å, a calculated phonon was imaginary, at 1.2i meV. At 18, 36 and 107 Å, a calculated phonon was imaginary, at 2.2i meV. Spin–orbit coupling is left out, which may matter with Ir.", "The remaining notes are on the crystal's structure and ground state.", "Learned potentials relaxed some other structures of this formula and put them higher, and DFT didn't calculate them, so one may still be lower."]}, "run_times": {"this_property": ["Our DFT code, r²SCAN single point, 2 runs (12 atoms): 10 s (49 k-points) and 18 s (500 k-points) on 4 vCPUs.", "Our DFT code, r²SCAN relaxation (12 atoms, 196 k-points, 3 steps): 8 s on 16 vCPUs (AMD EPYC).", "Our DFT code, r²SCAN DFPT electron–phonon coupling with its ground state, Boltzmann resistivity and Eliashberg equations, completed despite an imaginary phonon, 2 runs (12 atoms): 43 min (128 k-points, 16-point q-mesh, 3,456-point fine k- and q-mesh) and 55 min (200 k-points, 25-point q-mesh, 5,400-point fine k- and q-mesh) on 60 vCPUs (Intel Xeon).", "Together these used 97 vCPU-hours."]}}